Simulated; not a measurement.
{"formula": "Zr4Fe2Ga5", "space_group": "P2/m", "property": "orbital make-up of the electronic states", "method": {"name": "r²SCAN, with Löwdin's projections of the states", "program": "our DFT code", "known_error": "In our tests on 61 crystals, our DFT code and VASP agreed within 0.05 eV on a centre and 1 point on a share nine times in ten, but another choice of orbitals often changes a share by 10 to 60% of itself, and typically moves a centre by 0.1 eV, or by 0.3 for an early metal's d and 0.7 for a metal's p."}, "notes": ["Our DFT code projects the states on free atoms' orbitals, made orthogonal by Löwdin's method, and our own script averages over energy, so counts and shares are approximate.", "A shell's centre is the mean energy of the middle 80% of its filled states, over all its element's atoms, and its marks are the means around their 10% and 90% points. Its count includes its share of the bonds, so a formally empty shell has one too.", "Energies are from the Fermi level, and states are counted down to −12 eV, or −17 for Zr 4d, Ga 4s and Ga 4p. A shell may have gaps between its marks, so its centre is a mean and needn't be a level. Weight in a distant band can pull a mark far out, and the centre too.", "Densities of states are of both spins, and are converged to about 5%, except beside narrow peaks and in dips. Those at the Fermi level are averaged over about 0.1 eV, so beside a steep edge they take in its tail.", "The rest of the states lies in shells that aren't named, such as most elements' outer s, or in no orbital, as between the atoms. Most metals' empty p shells aren't projected on, so their neighbours' counts and shares take in part of that weight.", "The remaining notes are on the crystal's structure and ground state.", "r²SCAN puts the magnetic metals Cr, Fe and Co too low in energy beside many of their compounds, so one that has been made can seem unstable, most of all where that element is among its competing phases.", "r²SCAN can give a metal moments that are too large, or that the real one lacks, and can choose the wrong order."], "caution": "The crystal's structure or ground state is in some doubt; see the notes after the results.", "values": {"filled_shells": {"Zr 4d": {"electrons_per_atom": 3.1, "centre_eV": -2.08, "lower_mark_eV": -5.3, "upper_mark_eV": -0.4}, "Fe 3d": {"electrons_per_atom": 6.8, "centre_eV": -2.31, "lower_mark_eV": -3.8, "upper_mark_eV": -0.8}, "Ga 4s": {"electrons_per_atom": 1.1, "centre_eV": -6.55, "lower_mark_eV": -9.0, "upper_mark_eV": -2.8}, "Ga 4p": {"electrons_per_atom": 2.2, "centre_eV": -2.82, "lower_mark_eV": -7.0, "upper_mark_eV": -0.6}}, "states_at_the_fermi_level_per_eV_per_atom": 0.47, "mean_states_per_eV_per_atom_in_ranges_from_the_fermi_level": {"−1.5 to 0 eV": 0.77, "−0.3 to 0 eV": 0.6, "0 to 0.3 eV": 0.49, "0 to 1.5 eV": 0.53}, "shares_at_the_fermi_level_percent": {"Zr 4d": 52, "Ga 4p": 22, "Fe 3d": 18, "Ga 4s": 2, "the rest": 6}, "states_at_the_fermi_level_per_eV_per_atom_of_its_element": {"Zr 4d": 0.68, "Fe 3d": 0.46, "Ga 4s": 0.02, "Ga 4p": 0.23}}, "structure": {"cell": {"a": 6.879, "b": 3.263, "c": 8.652, "beta": 95.02}, "sites": [["Zr", "2m", 0.2496, 0, 0.5568], ["Zr", "2m", 0.3299, 0, 0.1313], ["Fe", "2n", 0.4354, 0.5, 0.3727], ["Ga", "1b", 0, 0.5, 0], ["Ga", "2n", 0.057, 0.5, 0.3057], ["Ga", "2n", 0.3206, 0.5, 0.8434]], "relaxed_in": "r²SCAN", "starting_structure": "a calculated one from the Open Quantum Materials Database"}, "ground_state": {"method": "r²SCAN", "program": "our DFT code", "energy_above_hull_meV_per_atom": 175, "magnetic_order": "ferromagnetic", "kind_of_order_is_decided_in_this_method": false}, "notes_on_the_results": {"notes": ["Within 1.5 eV of the Fermi level the density of states, per eV and atom and averaged over about 0.1 eV, is highest (0.92) at −0.90 eV. Within 1.5 eV of the Fermi level it is lowest (0.47) at +0.05 eV.", "The remaining notes are on the crystal's structure and ground state.", "The magnetic order is undecided, since the lowest states are too close to rank with confidence."]}, "run_times": {"this_property": ["Our DFT code, r²SCAN single point with density of states (11 atoms, 220 k-points, 1,600-point k-mesh for the density of states, spin-polarised): 3.0 min on 16 vCPUs (Intel Xeon)."]}}